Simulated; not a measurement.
{"formula": "NaMoSiO5", "space_group": "C2/c", "property": "relaxed structure and formation energy", "method": {"name": "r²SCAN+U (U = 2.7 eV on Mo)", "program": "dft", "known_error": "On oxides and halides with a U in our tests, it missed measured formation enthalpies by 0.03 eV per atom and volumes by 1% on average. Its competing phases and elements may have used any of our builds. Put on one zero, their energies agreed within 0.13 meV per atom in nine of ten, but about one magnetic run in fifty ended in another state."}, "notes": ["A learned potential took the relaxation's first steps, and DFT finished it. No distortion of lower symmetry was looked for, except any that an order of spins or orbitals brings, so the crystal may be unstable against one.", "The hull is built from a list of measured and predicted phases of these elements, in the same method. Most of those were relaxed by a learned potential and then loosely by DFT, which in a few left the potential's cell as it was.", "The energies of the metals with a U, and of O₂, F₂ and Cl₂, each have a shift that is fitted to measured formation enthalpies.", "A label such as O1 counts that element's sites, in the structure's order.", "The formation energy is relative to bcc Na, Mo's fitted energy, diamond Si and O₂'s fitted energy.", "Our list of phases has no other structure of this formula, so none was compared.", "The gap in r²SCAN+U may be too narrow, but a U on Mo or W can also open a gap in a crystal that is really a metal.", "r²SCAN+U can choose the wrong magnetic order, or give one to a crystal that really has none.", "A U can give moments to a compound with one d electron that really has none, as it does the metal SrVO₃, and VO₂, whose ions really pair."], "caution": "Some of these results are doubtful; see the notes after them.", "structure": {"cell": {"a": 6.674, "b": 8.674, "c": 7.257, "beta": 114.84}, "sites": [["Na", "4e", 0, 0.331, 0.25], ["Mo", "4a", 0, 0, 0], ["Si", "4e", 0, 0.6836, 0.25], ["O", "4e", 0, 0.0654, 0.25], ["O", "8f", 0.0967, 0.2098, 0.6201], ["O", "8f", 0.1906, 0.432, 0.9006]], "relaxed_in": "r²SCAN+U (U = 2.7 eV on Mo)", "before_relaxation": {"source": "a calculated one from the Alexandria database", "space_group": "C2/c", "cell": {"a": 6.813, "b": 8.779, "c": 7.389, "beta": 115.16}, "sites": [["Na", "4e", 0, 0.3307, 0.25], ["Mo", "4a", 0, 0, 0], ["Si", "4e", 0, 0.6828, 0.25], ["O", "4e", 0, 0.066, 0.25], ["O", "8f", 0.0935, 0.2109, 0.6195], ["O", "8f", 0.1902, 0.4335, 0.897]]}}, "values": {"formation_energy_eV_per_atom": -2.455, "energy_above_hull_meV_per_atom": 44, "band_gap_eV": 0.52, "gap_is_direct": false, "least_direct_gap_eV": 0.98, "density_g_per_cm3": 3.96, "volume_Å3_per_atom": 11.91, "magnetic_order": "ferromagnetic", "kind_of_order_is_decided_in_this_method": true, "net_moment_μB_per_formula_unit": 1.0, "dimensions_of_bonding": 3, "is_polar": false, "nearest_neighbours_Å": {"Si–O": 1.63, "Mo–O": 1.9, "Na–O": 2.3}, "neighbours": {"Na": "7 O at 2.30 to 2.70 Å", "Mo": "6 O (2 at 1.90, 2 at 1.97 and 2 at 2.00 Å) [MoO₆ octahedron]", "Si": "4 O at 1.63 Å [SiO₄ tetrahedron, angles 104 to 111°]", "O1": "2 Mo at 1.90 Å (145° apart) and 1 Na at 2.30 Å", "O2": "1 Si at 1.63 Å, 1 Mo at 2.00 Å (Si–O–Mo 129°) and 2 Na at 2.47 and 2.70 Å", "O3": "1 Si at 1.63 Å, 1 Mo at 1.97 Å (Si–O–Mo 146°) and 1 Na at 2.42 Å"}, "shortest_distances_of_other_pairs_Å": {"Na–Si": 3.06, "Mo–Si": 3.29, "Na–Mo": 3.39, "Mo–Mo": 3.63, "Si–Si": 3.93}, "lowest_mixture_of_other_formulas": [{"formula": "Na2MoO4", "space_group": "Fd-3m", "share_of_atoms": 0.438, "formation_energy_eV_per_atom": -2.158, "structure_is_from": "the Materials Project"}, {"formula": "SiO2", "space_group": "P3_221", "share_of_atoms": 0.375, "formation_energy_eV_per_atom": -3.12, "structure_is_from": "the Materials Project"}, {"formula": "MoO2", "space_group": "P4_2/mnm", "share_of_atoms": 0.188, "formation_energy_eV_per_atom": -2.052, "structure_is_from": "the Materials Project"}], "energy_above_that_mixture_meV_per_atom": 44}, "notes_on_the_results": {"notes": ["Through its 7 O, Na shares edges with 2 Na, 4 Mo and 1 Si, and corners with 4 Si. Through its 6 O, Mo shares edges with 4 Na, and corners with 2 Mo (Mo–O–Mo 145°) and 4 Si. Through its 4 O, Si shares an edge with 1 Na, and corners with 4 Na and 4 Mo.", "Occupations of the d shells' natural orbitals, out of 1 for each spin, with U = 2.7 eV on Mo: Mo, majority 0.95, 0.41, 0.39, 0.34, 0.32 and minority 0.37, 0.36, 0.28, 0.26, 0.20.", "The electrons with a U may settle in several states, and this is the lowest that a search found in this cell.", "The band gap is indirect, from a point near k = (0.11, 1, −0.45) to Γ. Both edges of the gap belong to the majority spin. The least direct gap within one spin lies at a point near k = (0.11, 0.31, −0.08). Here k is in the reciprocal axes of the conventional cell."]}, "run_times": {"relaxation_and_ground_state": ["The learned potential PET-MAD, first guess at the structure, which DFT may not use (16 atoms): 17 s on 4 vCPUs (AMD EPYC).", "r²SCAN+U single point, 7 runs (16 atoms): from 11 s (63 k-points, light settings) to 23 s (48 k-points, spin-polarised) on 4 vCPUs (Intel Xeon), summing to 1.9 min.", "r²SCAN+U single point, 15 runs (spin-polarised): from 8 s (16 atoms, 96 k-points, light settings) to 76 s (32 atoms, 120 k-points) on 16 vCPUs (Intel Xeon), summing to 5.0 min.", "r²SCAN+U search for the lowest filling of the orbitals, 2 runs (16 atoms, 18 k-points, spin-polarised, light settings): 15 s to 4.5 min each on 4 vCPUs (Intel Xeon).", "r²SCAN+U relaxation (16 atoms, 96 k-points, spin-polarised, 6 steps): 17 s on 16 vCPUs (Intel Xeon).", "r²SCAN+U single point with band energies, 3 runs (16 atoms, 240 k-points, spin-polarised): from 8 s (bands at 15 k-points) to 20 s (bands at 189 k-points) on 16 vCPUs, summing to 41 s.", "Together these used 2.1 vCPU-hours."]}}